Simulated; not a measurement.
{"material": "amorphous SiO₂/largely crystalline HfO₂ with an oxide layer of 75% Sc and 25% La", "family": "dipole layers between amorphous silica and largely crystalline hafnia", "design": {"dopant": "La", "codopant": "Sc", "share": 75}, "added_cations_1e14_per_cm2": {"La": 1.81, "Sc": 5.44}, "method": "Learned potentials made this structure. NEP89 quenched the two films, and PET-MAD relaxed them, and then, with every mass set to 25 u, melted the middle of the stack at 5000 K, held it at 3200 K for 4.5 ps, cooled it to 1400 K in 9 ps and then to 100 K, and relaxed it. r²SCAN at 500 eV (PAW, Γ point, dipole correction) then relaxed it for up to 12 steps, towards 0.12 eV/Å. Atoms tagged 0 stayed where the potentials put them, and those tagged 2 moved as one body. The undoped stacks' and crystalline oxides' values were calculated beforehand in the DFT code, with the same PAW files. A threshold shift is the vacuum step of a blank, which is the same stack with a layer of HfO₂, less this stack's.", "check_against_measurements": "This method missed its check: for six elements, differences between mean shifts were 0.32 V off, where 0.25 was allowed and predicting no change gives 0.44. That supports a large change's direction, and not its size. The other quantities are unchecked. Measured with Sc alone, in other stacks: −0.05 V for a whole film of its oxide, with fixed charge taken out (Adachi et al., ECS Transactions 11(4), 157, 2007).", "limits": "There is no silicon channel, gate metal or fixed charge, and the layer was put at the interface by hand. The potentials have no explicit long-range electrostatics. PET-MAD's energies favour large dipoles more than r²SCAN's do, so it probably exaggerates differences between layers. The slab's free faces can set its gap. The melt's height is fixed by an assumed volume for each oxide, which the added thickness mostly repeats.", "note": "This is one small glass. Its step scatters from glass to glass by 0.6 to 1.2 V, depending on the layer, so only the mean of many is a prediction. A state's shares are as the DFT code divides it among the atoms, and another division would give other shares.", "zero_of_the_shifts": "The blank only adds HfO₂ to HfO₂, which should shift nothing, yet its vacuum step lies 0.26 ± 0.05 V from that of the stack with no layer, for an unknown cause. So the zero of these shifts is unsure by about that much, and those from the blank were mostly more negative than the measured ones.", "threshold_shift_of_all_cells_V": {"mean": -0.344, "standard_error": 0.061, "cells": 128, "mean_from_the_stack_with_no_layer": -0.079}, "r2SCAN": {"vacuum_step_hafnia_less_silica_eV": -0.914, "slab_gap_eV": 3.915, "highest_filled_state_shares": {"O": 0.95, "Si": 0.0, "Hf": 0.05, "Sc": 0.0, "La": 0.0}, "lowest_empty_state_shares": {"O": 0.31, "Si": 0.02, "Hf": 0.03, "Sc": 0.62, "La": 0.01}, "threshold_shift_V": -0.776, "largest_force_left_eV_per_angstrom": 0.103, "dopants": {"La": {"effective_coordination_number": 6.11, "oxygen_bond_angstrom": 2.498, "share_of_its_oxygens_on_Si": 0.79, "share_of_its_oxygens_on_Hf": 0.36}, "Sc": {"effective_coordination_number": 4.82, "oxygen_bond_angstrom": 2.089, "share_of_its_oxygens_on_Si": 0.46, "share_of_its_oxygens_on_Hf": 0.5}}, "Si_O_Si_bridges": 41, "oxygens_on_one_Si": 14, "O_O_bonds": 0}, "structure_from_the_learned_potentials": {"cell_angstrom": [10.5, 10.5, 29.0], "elements": "O O O O O O O O O Si O O Si Si O Si Si Si O O O O O O O Si O O O O O Si O O O O O O O O O O Si Si Si O Si O O O Si O O O Si Si O O Si Si Si O Si O Si Si O O Si O Si Si O Hf O O O O O O O Hf Hf O O O Hf Hf O Hf O O O Hf Hf O Hf O O O Hf O O O O O O Hf O O O O Hf O O Hf O Hf Hf O O O O Hf O Hf O O O O O Hf O Hf Hf O Hf Hf O Hf O Hf O O O O O Sc O O O O O O Sc O La Sc O La Sc Sc O Sc", "tags": "10010001001010111010110111011000110111100011001000000010111011111011000022212112122111212112221111111212121121222111112212211211122222122122212211111111111111111111", "positions_angstrom": [[3.29, 2.694, 10.197], [7.977, 2.748, 7.057], [0.426, 9.484, 7.64], [5.331, 8.272, 12.931], [2.584, 2.646, 5.93], [4.185, 0.449, 6.391], [9.515, 9.741, 5.453], [1.347, 5.685, 9.948], [2.039, 4.202, 7.956], [7.746, 1.691, 8.253], [0.155, 9.853, 12.423], [6.371, 1.012, 7.796], [2.78, 1.219, 9.65], [0.568, 9.525, 6.013], [5.58, 2.28, 11.718], [5.442, 5.494, 9.768], [10.488, 5.979, 10.82], [9.56, 9.828, 8.427], [2.775, 9.263, 12.604], [1.297, 8.131, 5.516], [8.918, 6.056, 10.233], [4.095, 0.367, 9.853], [8.597, 4.931, 5.816], [0.17, 7.466, 11.438], [7.498, 2.157, 9.791], [4.285, 3.211, 11.369], [0.085, 3.268, 6.428], [7.83, 1.022, 12.262], [5.027, 4.617, 11.073], [8.351, 9.051, 7.672], [9.152, 0.88, 8.257], [5.559, 10.349, 7.049], [8.501, 2.404, 15.788], [10.331, 4.912, 12.032], [2.138, 6.81, 7.692], [1.74, 0.619, 10.775], [9.61, 9.392, 9.993], [7.443, 0.176, 14.959], [3.251, 3.745, 12.57], [9.245, 4.48, 8.4], [2.243, 1.184, 8.082], [7.773, 6.522, 7.767], [9.301, 3.977, 12.918], [3.888, 8.134, 12.161], [9.147, 3.828, 6.892], [1.614, 5.299, 5.633], [7.245, 1.365, 16.023], [8.038, 7.598, 5.43], [1.598, 0.23, 5.68], [6.657, 4.666, 9.027], [1.607, 3.85, 6.438], [4.051, 5.562, 8.95], [10.165, 6.702, 6.796], [6.602, 9.758, 5.909], [7.233, 2.22, 11.386], [1.216, 6.734, 6.357], [1.772, 1.023, 13.503], [8.032, 3.581, 11.897], [4.973, 9.512, 9.868], [2.69, 1.112, 6.513], [3.604, 5.22, 13.335], [3.304, 6.619, 12.542], [9.759, 8.807, 11.502], [4.035, 8.338, 10.553], [1.694, 10.467, 12.288], [8.066, 5.465, 8.947], [5.987, 2.41, 16.073], [8.372, 8.514, 12.327], [8.619, 6.443, 6.394], [5.19, 9.317, 8.281], [2.451, 5.576, 8.704], [8.099, 9.102, 6.06], [5.529, 4.09, 21.752], [4.059, 7.591, 23.14], [2.764, 2.344, 23.515], [4.244, 5.79, 19.596], [5.206, 9.34, 23.565], [6.928, 5.854, 19.88], [10.249, 2.87, 13.587], [8.058, 4.092, 21.562], [6.42, 5.373, 16.122], [6.646, 5.84, 22.043], [1.395, 2.343, 22.04], [1.679, 9.285, 19.84], [9.42, 5.808, 19.519], [9.624, 3.898, 17.795], [1.396, 9.342, 22.037], [0.235, 5.823, 17.979], [10.457, 2.34, 23.566], [3.202, 0.59, 19.522], [4.172, 9.237, 19.465], [2.764, 9.345, 23.512], [2.762, 5.846, 23.514], [4.059, 0.59, 23.142], [8.414, 4.014, 19.524], [4.198, 2.442, 19.708], [2.988, 4.142, 19.418], [1.665, 2.379, 19.872], [1.636, 4.152, 17.915], [4.487, 4.09, 17.678], [5.659, 2.404, 18.283], [2.809, 7.592, 21.555], [1.768, 7.438, 17.798], [5.204, 5.84, 23.565], [9.483, 9.418, 19.717], [8.013, 5.843, 23.519], [4.13, 9.472, 16.105], [8.3, 4.499, 16.109], [0.279, 4.093, 21.753], [9.759, 7.741, 17.955], [0.28, 7.593, 21.752], [10.457, 9.342, 23.565], [9.31, 7.592, 23.145], [4.325, 7.358, 17.609], [7.103, 4.035, 18.017], [5.8, 5.88, 18.126], [8.434, 4.844, 14.007], [0.469, 9.335, 18.169], [4.058, 4.09, 23.143], [8.059, 0.592, 21.561], [1.413, 9.478, 16.121], [8.015, 2.344, 23.52], [8.06, 7.591, 21.561], [0.481, 2.323, 18.118], [1.678, 5.857, 19.898], [6.646, 2.342, 22.045], [6.923, 2.265, 19.894], [6.878, 7.63, 17.943], [7.133, 0.82, 17.613], [2.809, 0.592, 21.556], [5.531, 0.592, 21.753], [9.312, 0.591, 23.144], [0.28, 0.592, 21.749], [1.394, 5.844, 22.039], [3.062, 7.462, 19.429], [5.206, 2.341, 23.57], [6.647, 9.342, 22.042], [8.344, 0.537, 19.39], [5.533, 7.591, 21.752], [9.309, 4.091, 23.146], [8.015, 9.344, 23.518], [8.284, 7.692, 19.414], [2.806, 4.092, 21.558], [10.456, 5.842, 23.567], [1.909, 0.672, 18.018], [5.158, 5.104, 13.773], [9.786, 5.766, 16.222], [1.868, 2.962, 14.407], [2.774, 4.994, 14.713], [4.505, 0.75, 17.875], [3.511, 2.376, 15.308], [6.933, 9.452, 19.79], [9.493, 2.247, 19.641], [9.83, 0.512, 17.723], [4.757, 3.986, 15.622], [6.205, 6.722, 10.437], [9.988, 0.742, 14.761], [5.449, 9.211, 17.922], [6.243, 9.8, 10.786], [6.863, 6.278, 12.577], [2.935, 0.626, 16.236], [6.86, 9.84, 12.624], [0.958, 2.048, 15.987], [2.861, 8.04, 16.158]]}, "structure_after_r2SCAN": {"cell_angstrom": [10.5, 10.5, 29.0], "elements": "O O O O O O O O O Si O O Si Si O Si Si Si O O O O O O O Si O O O O O Si O O O O O O O O O O Si Si Si O Si O O O Si O O O Si Si O O Si Si Si O Si O Si Si O O Si O Si Si O Hf O O O O O O O Hf Hf O O O Hf Hf O Hf O O O Hf Hf O Hf O O O Hf O O O O O O Hf O O O O Hf O O Hf O Hf Hf O O O O Hf O Hf O O O O O Hf O Hf Hf O Hf Hf O Hf O Hf O O O O O Sc O O O O O O Sc O La Sc O La Sc Sc O Sc", "tags": "10010001001010111010110111011000110111100011001000000010111011111011000022212112122111212112221111111212121121222111112212211211122222122122212211111111111111111111", "positions_angstrom": [[3.303, 2.751, 10.106], [7.977, 2.748, 7.057], [0.426, 9.484, 7.64], [5.256, 8.327, 12.884], [2.584, 2.646, 5.93], [4.185, 0.449, 6.391], [9.515, 9.741, 5.453], [1.357, 5.742, 9.927], [2.039, 4.202, 7.956], [7.746, 1.691, 8.253], [0.147, 9.917, 12.369], [6.371, 1.012, 7.796], [2.809, 1.258, 9.621], [0.568, 9.525, 6.013], [5.542, 2.299, 11.71], [5.453, 5.521, 9.744], [10.493, 6.037, 10.773], [9.56, 9.828, 8.427], [2.744, 9.312, 12.567], [1.297, 8.131, 5.516], [8.928, 6.115, 10.191], [4.154, 0.46, 9.823], [8.597, 4.931, 5.816], [0.148, 7.5, 11.451], [7.436, 2.152, 9.753], [4.275, 3.254, 11.297], [0.085, 3.268, 6.428], [7.837, 1.077, 12.219], [5.06, 4.634, 11.039], [8.351, 9.051, 7.672], [9.152, 0.88, 8.257], [5.559, 10.349, 7.049], [8.382, 2.462, 15.424], [10.374, 4.904, 11.914], [2.138, 6.81, 7.692], [1.768, 0.664, 10.738], [9.594, 9.396, 9.984], [7.209, 0.195, 14.696], [3.164, 3.831, 12.402], [9.245, 4.48, 8.4], [2.243, 1.184, 8.082], [7.773, 6.522, 7.767], [9.271, 3.985, 12.698], [3.85, 8.21, 12.066], [9.147, 3.828, 6.892], [1.614, 5.299, 5.633], [7.11, 1.466, 15.674], [8.038, 7.598, 5.43], [1.598, 0.23, 5.68], [6.657, 4.666, 9.027], [1.607, 3.85, 6.438], [4.051, 5.562, 8.95], [10.165, 6.702, 6.796], [6.602, 9.758, 5.909], [7.192, 2.235, 11.336], [1.216, 6.734, 6.357], [1.798, 1.069, 13.452], [8.004, 3.619, 11.707], [4.996, 9.586, 9.85], [2.69, 1.112, 6.513], [3.441, 5.337, 13.126], [3.188, 6.719, 12.322], [9.736, 8.842, 11.499], [4.008, 8.438, 10.477], [1.688, 10.52, 12.24], [8.066, 5.465, 8.947], [5.88, 2.529, 15.697], [8.36, 8.598, 12.342], [8.619, 6.443, 6.394], [5.19, 9.317, 8.281], [2.451, 5.576, 8.704], [8.099, 9.102, 6.06], [5.48, 4.233, 21.34], [4.01, 7.734, 22.727], [2.714, 2.486, 23.102], [4.181, 5.958, 19.196], [5.157, 9.483, 23.153], [6.866, 6.012, 19.457], [10.192, 2.848, 13.339], [8.009, 4.235, 21.15], [6.401, 5.526, 15.751], [6.596, 5.983, 21.63], [1.346, 2.486, 21.627], [1.626, 9.416, 19.441], [9.347, 5.94, 19.112], [9.561, 4.013, 17.42], [1.347, 9.485, 21.625], [0.164, 5.967, 17.592], [10.408, 2.483, 23.154], [3.135, 0.72, 19.107], [4.11, 9.366, 19.015], [2.715, 9.488, 23.1], [2.713, 5.989, 23.101], [4.01, 0.733, 22.73], [8.347, 4.138, 19.132], [4.135, 2.577, 19.331], [2.934, 4.294, 19.016], [1.622, 2.511, 19.466], [1.567, 4.288, 17.529], [4.422, 4.24, 17.338], [5.577, 2.532, 17.925], [2.76, 7.735, 21.142], [1.674, 7.599, 17.392], [5.155, 5.982, 23.152], [9.434, 9.557, 19.324], [7.964, 5.986, 23.106], [3.972, 9.616, 15.701], [8.229, 4.577, 15.804], [0.23, 4.236, 21.34], [9.667, 7.88, 17.554], [0.231, 7.736, 21.34], [10.408, 9.485, 23.153], [9.261, 7.735, 22.732], [4.228, 7.48, 17.148], [7.022, 4.154, 17.64], [5.729, 6.053, 17.724], [8.41, 4.891, 13.75], [0.389, 9.465, 17.791], [4.009, 4.232, 22.73], [8.01, 0.735, 21.148], [1.242, 9.613, 15.706], [7.966, 2.487, 23.107], [8.011, 7.734, 21.148], [0.418, 2.456, 17.763], [1.616, 6.006, 19.481], [6.597, 2.485, 21.632], [6.866, 2.403, 19.503], [6.786, 7.804, 17.531], [7.026, 0.955, 17.261], [2.76, 0.735, 21.144], [5.482, 0.735, 21.34], [9.262, 0.733, 22.731], [0.231, 0.735, 21.336], [1.345, 5.986, 21.626], [2.994, 7.609, 19.015], [5.156, 2.484, 23.157], [6.598, 9.484, 21.63], [8.273, 0.663, 19.001], [5.484, 7.734, 21.339], [9.26, 4.234, 22.734], [7.966, 9.487, 23.105], [8.2, 7.84, 19.005], [2.757, 4.235, 21.146], [10.407, 5.985, 23.155], [1.816, 0.769, 17.626], [4.98, 5.252, 13.6], [9.678, 5.893, 15.864], [1.71, 3.142, 14.148], [2.547, 5.152, 14.456], [4.42, 0.897, 17.467], [3.38, 2.567, 15.035], [6.884, 9.589, 19.405], [9.432, 2.368, 19.262], [9.731, 0.63, 17.306], [4.649, 4.089, 15.324], [6.19, 6.768, 10.401], [9.927, 0.74, 14.59], [5.325, 9.355, 17.436], [6.252, 9.859, 10.778], [6.806, 6.38, 12.578], [2.788, 0.772, 15.795], [6.823, 9.925, 12.65], [0.853, 2.191, 15.7], [2.719, 8.177, 15.729]]}, "run_times": ["melt and quench of 2 cells with the learned potential PET-MAD, 64 runs (164 atoms): 1,986 to 5,424 s each on 4 vCPUs (AMD EPYC, Intel Xeon).", "r²SCAN relaxation, 128 runs (164 atoms): 110 to 802 s each on 16 vCPUs (AMD EPYC, Intel Xeon).", "HSE06 single point, 4 runs (164 atoms): 373 to 626 s each on 16 vCPUs (AMD EPYC, Intel Xeon)."]}